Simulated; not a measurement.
{"formula": "Mg2HfO4", "space_group": "C2/m", "property": "point defect", "of": {"defect": "Nb on Hf's site"}, "method": {"name": "r²SCAN supercell at one k-point, searched from several starting structures in PBEsol, relaxed in VASP, given its energies by single points in our DFT code, corrected for its size, and set against HSE06's band edges", "program": "VASP 6.6.1 for the supercells' structures, with our DFT code for their energies, our DFT code for the band edges and the permittivity, and pydefect 0.10.1 for the correction", "known_error": "Twenty donors' levels were 0.15 eV from measured ones on average, but the seven deeper than 0.1 eV were 0.4 off and the worst 1.4; formation energies were 0.5 eV off for Schottky and Frenkel pairs, nearly all in halides, and a like calculation of neutral oxygen vacancies was 0.8 eV off. All those tests but the oxygen vacancies' had VASP's energies for the supercells, and not our DFT code's. The cells weren't relaxed again in our DFT code, which would usually change the energies only slightly. A capture's relaxation and emission peak are more sensitive to that."}, "notes": ["Charges from +1 to −1 were calculated, in a supercell of 63 atoms whose images lie 9.8 Å apart. There, at one mean-value k-point, away from Γ, VASP relaxed twelve defect structures with PBEsol, and then, with r²SCAN, the best at each charge that the defect held. A relaxation stops, often at its first step in the second functional, once it is predicted to gain under 4 meV more in the first or 8 meV in the second, and that gain is counted. One that runs out of steps may have up to 50 meV left. The size correction (after Kumagai and Oba) uses a static permittivity of 5.6 to 19.1 by axis.", "Where Nb has a partly filled d or f shell, its levels are less sure, since r²SCAN misplaces such a shell.", "Each charge's spin was chosen at a k-point that splits degenerate levels, and in PBEsol unless another came close there, so a higher one may be the true one. Only the nearest neighbours are listed, so longer bonds may be left out. HSE06 often makes so wide a gap too narrow, by a few tenths of an eV or, in the widest, by over 2 eV, so levels may lie further from one edge or both than is given, and one just inside the true gap may be missed. The edges' error also passes into the formation energies of charged states, and of those with a shallow or localised carrier.", "The remaining notes are on the crystal's structure and ground state.", "The gap in r²SCAN is typically 20 to 30% too narrow, by our tests."], "caution": "Some of these results are doubtful; see the notes after them.", "structure": {"cell": {"a": 10.979, "b": 3.302, "c": 5.133, "beta": 106.39}, "sites": [["Mg", "4i", 0.3538, 0, 0.4777], ["Hf", "2a", 0, 0, 0], ["O", "4i", 0.1628, 0, 0.3217], ["O", "4i", 0.4478, 0, 0.2057]], "relaxed_in": "r²SCAN", "starting_structure": "a calculated one from the Alexandria database"}, "values": {"host_band_gap_eV": 5.49, "stable_charges": [1, 0, -1], "transition_levels": [{"charges": "+1/0", "above_valence_band_eV": 3.74, "below_conduction_band_eV": 1.75}, {"charges": "0/-1", "above_valence_band_eV": 5.05, "below_conduction_band_eV": 0.43}], "formation_energy_with_fermi_level_at_valence_band_top_eV": {"+1": -3.29, "0": 0.45, "-1": 5.5}, "formation_energy_with_fermi_level_in_mid_gap_eV": -0.55, "growth_for_these_energies": {"favours_the_defect": "most", "chemical_potentials_from_elements_at_0_K_eV": {"Nb": -0.71, "Hf": -3.48}, "in_equilibrium_with": ["the phases into which the crystal would decompose, in its place", "solid HfO₂ from the Materials Project", "solid MgO from the Materials Project", "solid MgNb₂O₄ from our own calculations", "solid Mg₄Nb₂O₉ from the Materials Project"]}, "unpaired_electrons": {"+1": 0, "0": 1, "-1": 2}, "capture_of_a_carrier": {"charge_before": 0, "captures": "hole", "zero_phonon_line_eV": 3.74, "relaxation_energy_eV": 1.26, "mean_phonon_energy_meV": 70, "huang_rhys_factor": 17.8, "classical_barrier_to_nonradiative_capture_eV": 1.23, "emission_peak_if_radiative_eV": 2.48, "emission_width_at_300_K_eV": 0.75}}, "ground_state": {"method": "r²SCAN", "program": "our DFT code", "energy_above_hull_meV_per_atom": 90, "magnetic_order": "none"}, "notes_on_the_results": {"notes": ["Aligned by the mean electrostatic potential, HSE06's valence-band top lies 0.76 eV below r²SCAN's, and its conduction-band bottom 0.26 eV above r²SCAN's, whose gap is 4.46 eV with the supercell's settings. These values leave out spin–orbit coupling, which hardly changes the ground state's gap. Unless it is said below, a deep level stays put while those edges move, so its depth changes by that edge's shift.", "The formation energies and levels are from single points in our DFT code with r²SCAN, at the same k-point, on the structures that VASP relaxed: the perfect cell's and the defect's at charges of +1, 0 and −1. The elements' energies are our DFT code's too, as the chemical potentials are. The structures, the spins, the orbitals that decide which states count and the relaxation that follows a capture are VASP's. So are r²SCAN's own gap and band edges above, and the energy by which the perfect crystal traps a carrier, which therefore compares only roughly with the energies here.", "At a charge of +1, it has 6 O at 2.01 to 2.06 Å, where Hf had 6 O at 2.06 to 2.12 Å. At a charge of 0, with one unpaired electron and 86% of the atoms' spin on one Nb, it has 6 O at 2.02 to 2.17 Å, where Hf had 6 O at 2.06 to 2.12 Å. At a charge of −1, with two unpaired electrons and 92% of the atoms' spin on one Nb, it has 6 O at 2.12 to 2.29 Å, where Hf had 6 O at 2.06 to 2.12 Å.", "These energies put the crystal 90 meV per atom above its competing phases of other formulas, so it is taken as level with them, which narrows the chemical potentials' range or fixes them.", "At a charge of 0 the defect can capture a hole from the valence-band top, which frees 3.74 eV. The atoms then move, by 1.6 amu^½ Å in mass-weighted distance, and give 1.26 eV to phonons, so the emission peaks at 2.48 eV. Of that relaxation, 0.49 eV is the correction for the cell's size, mostly for the ions' polarisation beyond it. The motion and its forces are only those within the cell. By the forces that set off that motion, the phonons' mean energy is 70 meV, and so the Huang–Rhys factor is 18. That makes the band 0.70 eV wide at half its height in the cold, and 0.75 eV at 300 K. The two states' parabolas cross 1.2 eV up, which is the classical barrier to capture without light. Any error in HSE06's gap passes into these energies. Stiff modes rule the phonons' mean energy, so the Huang–Rhys factor is a lower bound. This isn't the light of a transition within Nb's own d or f shells, which wasn't calculated. The hole is taken from its band's edge, though by this method it first traps itself in this crystal, by 0.77 eV, which would lower the zero-phonon line by as much. In our tests in GaN, this method's emission peaks were 0.15 to 0.9 eV too low.", "O₂ is taken as no richer than at 1000 K and 1 bar, and all else is at 0 K. With the Fermi level less than 3.29 eV above the valence-band top its energy is below zero, so it would form until it had pushed the Fermi level back. No growth is in equilibrium with so unstable a crystal. Its own atoms' chemical potentials are on average 0.09 eV higher than those that are used, and one element's may be many times that, which would shift the formation energies, but not the levels."]}, "run_times": {"this_property": ["Our DFT code, r²SCAN single point (7 atoms, 120 k-points): 6 s on 4 vCPUs (AMD EPYC).", "Our DFT code, HSE06 single point with band energies (7 atoms, 72 k-points, bands at 1 k-point): 24 s on 16 vCPUs (AMD EPYC).", "Our DFT code, r²SCAN single point with band energies (7 atoms, 225 k-points, bands at 4 k-points): 8 s on 4 vCPUs (AMD EPYC).", "Our DFT code, r²SCAN DFPT Γ-point phonons, permittivity and Born charges with their ground state (7 atoms, 120 k-points, further k-points of its own for the field's response): 14 s on 16 vCPUs (AMD EPYC).", "pydefect, finite-size charge corrections, 13 runs: 3 to 4 s each on 4 vCPUs (AMD EPYC), summing to 43 s.", "Our DFT code, r²SCAN single point, 4 runs (63 atoms, 1 k-point): from 19 s to 68 s (spin-polarised, charged cell) on 4 vCPUs (Intel Xeon), summing to 2.9 min.", "Its runs, timed or not, include those on the perfect crystal, and any on an element, but not those behind its hull of competing phases."]}}